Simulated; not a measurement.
{"material": "Hf0.5Zr0.5O2 with Ti on 6.25% of the cation sites, as a (111) film at -2% biaxial strain", "series": ["Hf0.5Zr0.5O2 with 2 X on cation sites, in a cell of 32 formula units, as a (111) film at -2% strain: the element X changes", "Hf0.5Zr0.5O2 with 2 Ti on cation sites, in a cell of 32 formula units, as a (111) film: the strain changes", "Fluorite oxides with 2 Ti on cation sites, in a cell of 32 formula units, as a (111) film at -2% strain: the host changes", "Hf0.5Zr0.5O2 with n Ti on cation sites, in a cell of 32 formula units, as a (111) film at -2% strain: the number n changes"], "method": "Plane-wave PAW DFT in our DFT code, with static nuclei, in a neutral periodic cell of 32 formula units, Hf15Zr15Ti2O64. Structures were searched with the learned potential PET-MAD, which also proposed the steps, and relaxed on r²SCAN+rVV10's forces at the k-point (¼, ¼, ¼). Values in r²SCAN, PBEsol and LDA are each relaxed again in that functional, on its own lattice, and HSE06's are single points on the r²SCAN+rVV10 structures. Energies, gaps and charges are taken on four k-points that include Γ, after a search for lower electronic states, which also tries spin in the main method, and in the others if the gap is narrow. A gap is between the last filled and the first empty level there, a defect's included. The smooth cutoff is centred at 570 eV, or 510 eV in HSE06. The film is a bulk cell with no surfaces, whose plane is held at this strain from the same composition's stress-free polar phase (positive is tensile). It can stretch and shear out of that plane. The polar phase's long axis is a, its polar and spacer layers alternate along b, and its polar axis is c. Space groups are those of the pure oxides. The starting state was tested for a plateau by relaxing its atoms further, towards 0.001 eV/Å, and then its cell if they moved, and any fall of over 0.5 meV per formula unit was kept. The reversed states and any minimum on a route weren't tested so. The cations are in one fixed quasi-random arrangement. Coordinations are Hoppe's effective ones, with their weighted bond lengths. The dopants' and vacancies' sites aren't searched again in the reversed state, so it can differ in energy. Uniform reversal is a climbing elastic band on which the rows of anions along c are held in step, as is the ions' net shift along a and b. The atoms are otherwise free. A barrier is its top over the starting state. That top wasn't tested for a second unstable direction, so a lower way may lie beside it. The polarisation is half the charge that a reversal moves along c, by Berry phases. Those phases, and the images' and the reversed state's energies, are at (¼, ¼, ¼). The steepest slope is the field along c at which the band's own path would run downhill throughout. Nothing is relaxed in a field, so it only estimates the intrinsic coercive field. Real films switch by nuclei and moving walls, at lower fields. The free path holds no atoms, and its barrier depends on the cell's size. It was searched with PET-MAD, on which its way between the saddles rests. The other methods have only the saddle that is highest in the main one.", "known_errors": ["The checks against measurements give mean differences, for r²SCAN+rVV10 unless another method is named. Our marks were set beforehand. A value's is in brackets, and changes between compositions or stresses have to be within 50% of their size, with 80% going the right way.", "The polarisation by the tetragonal route, against spontaneous ones inferred from Y-doped HfO2 films: 12% off on 3 values (mark 20%). This met our marks.", "That polarisation, against √3 times the remanent one of (111) HfO2 films with Ce, Y or Zr: 2.1 times as large on 5 values (mark 20%); the changes are 46% off; 2 of 2 go the right way. This missed our marks. A remanent value counts only the part of a film that is polar and switches.", "The steepest slope of a uniform reversal's energy against its polarisation, on the route where it's least, against the coercive fields along c of (111) HfO2 films with Ce, Y or Zr: 7.7 times as large on 5 values (mark 50%). This missed our marks. Films switch by nuclei and moving walls.", "Barriers have no measured values. Other dopants weren't checked, nor the effects of vacancies or strain.", "VASP's r²SCAN+rVV10 differs by 4% on 22 barriers (of 74 meV per formula unit on average).", "In undoped crystals, on 24 barriers (of 106 meV per formula unit on average), the differences from the RPA are 5% for r²SCAN+rVV10, 7% for r²SCAN, 5% for PBEsol, 9% for LDA and 12% for HSE06.", "The free path is searched twice, the second time harder, and the lower sound one is kept. ", "Our DFT code warns that the Berry phases' mesh is coarse, but 2×2×4 k-points changed 15 polarisations by 0.3% at most.", "Another quasi-random arrangement of the dopants changed 48 uniform barriers by 11% on average, and 37 meV per formula unit at most."], "starting_state": {"r²SCAN+rVV10": {"a_b_c_A": [5.193, 4.983, 5.014], "angles_deg": [88.5, 88.7, 88.7], "volume_per_cation_site_A3": 32.41, "by_element": {"Ti": {"coordination": 6.2, "bond_A": 2.018, "bader_charge_e": 2.36}, "Hf": {"coordination": 6.8, "bond_A": 2.116, "bader_charge_e": 2.72}, "Zr": {"coordination": 6.8, "bond_A": 2.128, "bader_charge_e": 2.69}, "O": {"coordination": 3.4, "bond_A": 2.113, "bader_charge_e": -1.34}}, "mean_anion_shifts_from_fluorite_A": {"tetragonal_along_a": 0.353, "polar_along_c": 0.301, "antipolar_along_c": 0.296}, "mean_stress_in_the_plane_GPa": -8.6}, "gap_eV": {"r²SCAN+rVV10": 3.47, "HSE06": 4.75}}, "uniform_reversal": {"by the tetragonal structure": {"motion": "The threefold oxygens go back through their fluorite sites, and the same layers end polar.", "barrier_meV_per_formula_unit": {"r²SCAN+rVV10": 47.3, "r²SCAN": 42.3, "PBEsol": 44.7, "LDA": 46.8, "HSE06": 36.9}, "polarisation_uC_per_cm2": {"r²SCAN+rVV10": 58.2, "r²SCAN": 55.6, "PBEsol": 58.8, "LDA": 61.4}, "steepest_slope_as_a_field_there_and_back_MV_per_cm": {"r²SCAN+rVV10": [11.2, 10.2], "r²SCAN": [10.0, 9.0], "PBEsol": [10.7, 10.0], "LDA": [12.4, 10.8]}, "reversed_state's_energy_meV_per_formula_unit": {"r²SCAN+rVV10": -0.4, "r²SCAN": -0.9, "PBEsol": -0.5, "LDA": -0.1}, "r²SCAN+rVV10": {"band": "It began as a straight one by the undistorted tetragonal structure, since a band by way of the relaxed tetragonal minimum was higher.", "polarisation_normal_to_the_film_uC_per_cm2": 34.7, "anions'_mean_travel_against_the_cations_A": 0.597, "effective_charge_of_an_anion_over_that_travel_e": -1.97, "images": {"charge_switched_uC_per_cm2": [0.0, 7.7, 15.6, 24.3, 33.7, 46.3, 56.7, 68.4, 83.2, 92.3, 101.0, 108.9, 116.3], "energy_meV_per_formula_unit": [0.0, 8.0, 25.3, 41.5, 47.6, 39.8, 30.8, 34.3, 40.9, 36.4, 22.2, 6.6, -0.4], "largest_force_left_eV_per_A": 0.04}}, "top": {"r²SCAN+rVV10": {"a_b_c_A": [5.228, 5.025, 5.045], "angles_deg": [87.7, 87.9, 87.8], "volume_per_cation_site_A3": 33.07, "by_element": {"Ti": {"coordination": 5.0, "bond_A": 1.954, "bader_charge_e": 2.35}, "Hf": {"coordination": 6.2, "bond_A": 2.107, "bader_charge_e": 2.73}, "Zr": {"coordination": 6.3, "bond_A": 2.123, "bader_charge_e": 2.69}, "O": {"coordination": 3.1, "bond_A": 2.104, "bader_charge_e": -1.34}}, "mean_anion_shifts_from_fluorite_A": {"tetragonal_along_a": 0.321, "polar_along_c": 0.124, "antipolar_along_c": 0.103}, "mean_stress_in_the_plane_GPa": -5.2}, "gap_eV": {"r²SCAN+rVV10": 3.43, "HSE06": 4.7}}}, "with the layers changing roles": {"motion": "The spacer layers turn polar as the polar ones turn into spacers. Halfway is the Pbcn structure, or the tetragonal one where the antipolar shift vanishes.", "barrier_meV_per_formula_unit": {"r²SCAN+rVV10": 47.7, "r²SCAN": 41.7, "PBEsol": 45.1, "LDA": 47.4, "HSE06": 36.1}, "polarisation_uC_per_cm2": {"r²SCAN+rVV10": 58.7, "r²SCAN": 56.4, "PBEsol": 59.3, "LDA": 61.6}, "steepest_slope_as_a_field_there_and_back_MV_per_cm": {"r²SCAN+rVV10": [10.7, 10.4], "r²SCAN": [9.3, 8.8], "PBEsol": [10.7, 10.3], "LDA": [11.8, 11.7]}, "reversed_state's_energy_meV_per_formula_unit": {"r²SCAN+rVV10": -0.3, "r²SCAN": -0.2, "PBEsol": -0.2, "LDA": -0.3}, "antipolar_shift_near_halfway_A": {"r²SCAN+rVV10": 0.0, "r²SCAN": -0.04, "PBEsol": -0.01, "LDA": 0.0}, "r²SCAN+rVV10": {"polarisation_normal_to_the_film_uC_per_cm2": 35.0, "anions'_mean_travel_against_the_cations_A": 0.602, "effective_charge_of_an_anion_over_that_travel_e": -1.97, "images": {"charge_switched_uC_per_cm2": [0.0, 9.3, 18.0, 26.4, 34.3, 46.2, 60.0, 70.0, 81.3, 89.8, 98.8, 107.9, 117.3], "energy_meV_per_formula_unit": [0.0, 11.1, 29.5, 43.0, 47.3, 40.8, 32.0, 42.4, 48.0, 43.5, 29.8, 11.0, -0.3], "largest_force_left_eV_per_A": 0.07}}, "top": {"r²SCAN+rVV10": {"a_b_c_A": [5.242, 5.022, 5.051], "angles_deg": [87.7, 87.7, 87.7], "volume_per_cation_site_A3": 33.16, "by_element": {"Ti": {"coordination": 5.0, "bond_A": 1.952, "bader_charge_e": 2.35}, "Hf": {"coordination": 6.2, "bond_A": 2.106, "bader_charge_e": 2.73}, "Zr": {"coordination": 6.3, "bond_A": 2.123, "bader_charge_e": 2.69}, "O": {"coordination": 3.1, "bond_A": 2.103, "bader_charge_e": -1.34}}, "mean_anion_shifts_from_fluorite_A": {"tetragonal_along_a": 0.325, "polar_along_c": -0.112, "antipolar_along_c": 0.108}, "mean_stress_in_the_plane_GPa": -4.7}, "gap_eV": {"r²SCAN+rVV10": 3.47, "HSE06": 4.75}}}, "across the cation planes": {"motion": "The threefold oxygens go on through a plane of cations, by the Pbcm structure. That moves charge the opposite way to the other two routes.", "barrier_meV_per_formula_unit": {"r²SCAN+rVV10": 117.2, "r²SCAN": 130.6, "PBEsol": 120.2, "LDA": 115.1, "HSE06": 144.6}, "polarisation_uC_per_cm2": {"r²SCAN+rVV10": 65.6, "r²SCAN": 67.5, "PBEsol": 65.4, "LDA": 65.0}, "steepest_slope_as_a_field_there_and_back_MV_per_cm": {"r²SCAN+rVV10": [14.0, 13.8], "r²SCAN": [15.1, 14.7], "PBEsol": [15.1, 14.6], "LDA": [15.4, 15.0]}, "reversed_state's_energy_meV_per_formula_unit": {"r²SCAN+rVV10": -2.3, "r²SCAN": -2.5, "PBEsol": -2.2, "LDA": -2.2}, "r²SCAN+rVV10": {"polarisation_normal_to_the_film_uC_per_cm2": 39.1, "anions'_mean_travel_against_the_cations_A": 0.655, "effective_charge_of_an_anion_over_that_travel_e": -2.03, "images": {"charge_switched_uC_per_cm2": [0.0, 8.0, 18.7, 31.9, 47.3, 64.5, 82.9, 99.0, 112.4, 123.1, 131.2], "energy_meV_per_formula_unit": [0.0, 7.6, 32.9, 69.8, 103.6, 117.3, 102.5, 67.4, 30.4, 5.4, -2.3], "largest_force_left_eV_per_A": 0.04}}, "top": {"r²SCAN+rVV10": {"a_b_c_A": [5.208, 4.948, 4.954], "angles_deg": [89.6, 89.1, 88.9], "volume_per_cation_site_A3": 31.91, "by_element": {"Ti": {"coordination": 5.5, "bond_A": 1.97, "bader_charge_e": 2.34}, "Hf": {"coordination": 6.2, "bond_A": 2.107, "bader_charge_e": 2.71}, "Zr": {"coordination": 6.3, "bond_A": 2.121, "bader_charge_e": 2.67}, "O": {"coordination": 3.1, "bond_A": 2.09, "bader_charge_e": -1.34}}, "mean_anion_shifts_from_fluorite_A": {"tetragonal_along_a": 0.372, "polar_along_c": 0.616, "antipolar_along_c": 0.617}, "mean_stress_in_the_plane_GPa": -5.7}, "gap_eV": {"r²SCAN+rVV10": 3.55, "HSE06": 4.8}}}}, "easiest_uniform_route": {"r²SCAN+rVV10": "by the tetragonal structure or with the layers changing roles (within 2 meV)", "r²SCAN": "with the layers changing roles or by the tetragonal structure (within 2 meV)", "PBEsol": "by the tetragonal structure or with the layers changing roles (within 2 meV)", "LDA": "by the tetragonal structure or with the layers changing roles (within 2 meV)", "HSE06": "with the layers changing roles or by the tetragonal structure (within 2 meV)"}, "lowest_free_path_found": {"search": "PET-MAD relaxed 14 paths, towards 3 reversed states. The one that was kept, by its r²SCAN+rVV10 top, began as the route across the cation planes, taken by single rows of oxygen. It has 7 high summits in PET-MAD, of which r²SCAN+rVV10 refined 1.", "barrier_meV_per_formula_unit": {"r²SCAN+rVV10": 25.1, "r²SCAN": 25.8, "PBEsol": 23.3, "LDA": 25.3, "HSE06": 26.8}, "PET-MAD": {"deepest_well_on_the_way_under_both_polar_states_meV_per_formula_unit": 18}, "r²SCAN+rVV10": {"barrier_eV_per_cell": 0.8, "barrier_over_the_lowest_uniform_one": 0.53, "rows_of_oxygen_at_the_top": {"under a fifth of the way": 0, "on their way": 4, "over four fifths of the way": 4}}, "top": {"r²SCAN+rVV10": {"a_b_c_A": [5.163, 5.009, 5.059], "angles_deg": [87.7, 88.5, 88.7], "volume_per_cation_site_A3": 32.66, "by_element": {"Ti": {"coordination": 6.2, "bond_A": 2.024, "bader_charge_e": 2.35}, "Hf": {"coordination": 6.7, "bond_A": 2.117, "bader_charge_e": 2.72}, "Zr": {"coordination": 6.7, "bond_A": 2.129, "bader_charge_e": 2.69}, "O": {"coordination": 3.3, "bond_A": 2.112, "bader_charge_e": -1.34}}, "mean_anion_shifts_from_fluorite_A": {"tetragonal_along_a": 0.305, "polar_along_c": 0.842, "antipolar_along_c": 0.844}, "mean_stress_in_the_plane_GPa": -5.6}, "gap_eV": {"r²SCAN+rVV10": 3.5, "HSE06": 4.79}}}, "changes": {"from": "Hf0.5Zr0.5O2 with Ti on 6.25% of the cation sites, as a (111) film at 0% biaxial strain", "the barrier to uniform reversal by the tetragonal structure, in meV per formula unit": {"r²SCAN+rVV10": -10.0, "r²SCAN": -13.5, "PBEsol": -11.1, "LDA": -7.6, "HSE06": -12.9, "methods_agree_on_the_sign": "yes"}, "the barrier to uniform reversal with the layers changing roles, in meV per formula unit": "Not compared, as the two cases' bands pass by different structures halfway.", "the barrier to uniform reversal across the cation planes, in meV per formula unit": {"r²SCAN+rVV10": -20.9, "r²SCAN": -20.7, "PBEsol": -20.1, "LDA": -22.8, "HSE06": -22.5, "methods_agree_on_the_sign": "yes"}, "the barrier on the lowest free path found, in meV per formula unit": {"r²SCAN+rVV10": -22.0, "r²SCAN": -17.6, "PBEsol": -23.1, "LDA": -22.4, "methods_agree_on_the_sign": "yes", "note": "The two paths lead to different reversed states, by different routes, which the methods can rank differently."}, "the polarisation that reverses by the tetragonal structure, in μC/cm²": {"r²SCAN+rVV10": 4.7, "r²SCAN": 5.0, "PBEsol": 4.4, "LDA": 4.1, "methods_agree_on_the_sign": "yes"}, "the polarisation that reverses across the cation planes, in μC/cm²": {"r²SCAN+rVV10": -2.8, "r²SCAN": -3.1, "PBEsol": -2.5, "LDA": -2.0, "methods_agree_on_the_sign": "yes"}}, "r²SCAN+rVV10_structure_at_the_top_by_the_tetragonal_structure": {"cell_A": [[10.452, 0.211, 0.191], [0.176, 10.047, 0.191], [0.176, 0.211, 10.087]], "fractional_positions": {"Ti": "0.0087 0.9924 0.0040; 0.2463 0.5146 0.2662", "Hf": "0.0067 0.0008 0.5087; 0.9890 0.2423 0.7580; 0.0103 0.5023 0.5063; 0.9886 0.7422 0.2555; 0.2597 0.2516 0.5134; 0.2597 0.7467 0.5115; 0.4960 0.2463 0.2609; 0.4857 0.2463 0.7581; 0.5042 0.5035 0.0101; 0.5065 0.4966 0.5105; 0.4925 0.7426 0.2573; 0.7417 0.0109 0.7625; 0.7570 0.2482 0.0123; 0.7624 0.2489 0.5154; 0.7558 0.7515 0.0152", "Zr": "0.9903 0.2358 0.2527; 0.0048 0.4944 0.0101; 0.9919 0.7456 0.7589; 0.2474 0.0094 0.2665; 0.2425 0.0081 0.7668; 0.2571 0.2602 0.0287; 0.2434 0.5066 0.7650; 0.2553 0.7515 0.0203; 0.5019 0.0021 0.0100; 0.5047 0.9993 0.5099; 0.4880 0.7453 0.7571; 0.7465 0.0037 0.2632; 0.7458 0.5057 0.2627; 0.7453 0.5066 0.7648; 0.7602 0.7494 0.5167", "O": "0.1470 0.1294 0.1394; 0.1063 0.1412 0.3924; 0.1446 0.1399 0.6416; 0.0885 0.1213 0.8916; 0.0930 0.3794 0.1561; 0.1768 0.4056 0.4073; 0.0873 0.3917 0.6600; 0.1590 0.3839 0.9065; 0.1493 0.6231 0.1439; 0.1064 0.6422 0.3874; 0.1446 0.6367 0.6373; 0.1014 0.6315 0.8900; 0.0853 0.8835 0.1473; 0.1641 0.8950 0.4121; 0.0864 0.8946 0.6622; 0.1590 0.8879 0.9094; 0.3980 0.1281 0.1398; 0.3544 0.1174 0.3894; 0.3943 0.1200 0.6387; 0.3443 0.1266 0.8909; 0.3369 0.3781 0.1686; 0.4236 0.3518 0.4165; 0.3378 0.3658 0.6548; 0.4108 0.3687 0.9074; 0.3961 0.6224 0.1398; 0.3503 0.6105 0.3846; 0.3953 0.6187 0.6359; 0.3500 0.6215 0.8904; 0.3396 0.8672 0.1588; 0.4149 0.8559 0.4099; 0.3355 0.8638 0.6560; 0.4095 0.8671 0.9068; 0.6472 0.1349 0.1394; 0.6055 0.1328 0.3884; 0.6429 0.1378 0.6380; 0.5978 0.1380 0.8888; 0.5894 0.3910 0.1587; 0.6668 0.3890 0.4094; 0.5882 0.3912 0.6619; 0.6610 0.3928 0.9114; 0.6443 0.6343 0.1379; 0.6024 0.6316 0.3878; 0.6445 0.6349 0.6390; 0.6008 0.6381 0.8906; 0.5873 0.8902 0.1591; 0.6625 0.8885 0.4099; 0.5890 0.8920 0.6615; 0.6633 0.8942 0.9101; 0.9022 0.1016 0.1324; 0.8548 0.1174 0.3891; 0.8956 0.1164 0.6391; 0.8453 0.1228 0.8847; 0.8392 0.3553 0.1578; 0.9218 0.3603 0.4088; 0.8372 0.3601 0.6590; 0.9100 0.3643 0.9053; 0.8973 0.6117 0.1397; 0.8552 0.6175 0.3894; 0.8985 0.6169 0.6388; 0.8507 0.6247 0.8887; 0.8308 0.8492 0.1661; 0.9168 0.8639 0.4052; 0.8379 0.8640 0.6596; 0.9167 0.8698 0.9160"}}, "run_times": ["tighter r²SCAN+rVV10 relaxations of the phases in our DFT code, 6 runs (96 atoms): 86 to 182 s each on 8 vCPUs (Intel Xeon).", "one route's r²SCAN+rVV10 relaxations and elastic bands in our DFT code, with starts and steps from PET-MAD, 4 runs (96 atoms): 532 to 1,135 s each on 8 vCPUs (AMD EPYC, Intel Xeon).", "a search for paths with PET-MAD, and its r²SCAN+rVV10 saddles in our DFT code, 2 runs (96 atoms): 1,538 to 1,792 s each on 16 vCPUs (Intel Xeon).", "r²SCAN+rVV10 single points in our DFT code, with a search for lower electronic states and Bader charges (96 atoms): 9,962 s on 8 vCPUs (Intel Xeon).", "the phases, bands and saddle relaxed again in r²SCAN, in our DFT code, with steps from PET-MAD (96 atoms): 2,577 s on 8 vCPUs (Intel Xeon).", "tighter r²SCAN relaxations of the phases in our DFT code (96 atoms): 753 s on 8 vCPUs (Intel Xeon).", "r²SCAN single points in our DFT code, with a search for lower electronic states (96 atoms): 897 s on 8 vCPUs (Intel Xeon).", "the phases, bands and saddle relaxed again in PBEsol, in our DFT code, with steps from PET-MAD (96 atoms): 1,665 s on 8 vCPUs (Intel Xeon).", "tighter PBEsol relaxations of the phases in our DFT code (96 atoms): 198 s on 8 vCPUs (AMD EPYC).", "PBEsol single points in our DFT code, with a search for lower electronic states (96 atoms): 401 s on 8 vCPUs (Intel Xeon).", "the phases, bands and saddle relaxed again in LDA, in our DFT code, with steps from PET-MAD (96 atoms): 1,495 s on 8 vCPUs (Intel Xeon).", "tighter LDA relaxations of the phases in our DFT code (96 atoms): 354 s on 8 vCPUs (Intel Xeon).", "LDA single points in our DFT code, with a search for lower electronic states (96 atoms): 544 s on 8 vCPUs (Intel Xeon).", "HSE06 single points in our DFT code, with a search for lower electronic states (96 atoms): 9,660 s on 16 vCPUs (Intel Xeon).", "r²SCAN+rVV10 single points in our DFT code, with a search for lower electronic states and Berry phases (96 atoms): 2,495 s on 8 vCPUs (Intel Xeon).", "r²SCAN single points in our DFT code, with a search for lower electronic states and Berry phases (96 atoms): 2,634 s on 8 vCPUs (AMD EPYC).", "PBEsol single points in our DFT code, with a search for lower electronic states and Berry phases (96 atoms): 875 s on 8 vCPUs (Intel Xeon).", "LDA single points in our DFT code, with a search for lower electronic states and Berry phases (96 atoms): 608 s on 8 vCPUs (Intel Xeon)."]}